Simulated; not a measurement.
{"defect": "interstitial O", "stack": "monoclinic ZrO₂(010) between TiN(001) electrodes", "series": ["Interstitial O, in a stack of monoclinic ZrO₂(010) between TiN(001) electrodes, by its depth", "Interstitial O at the interface, for monoclinic ZrO₂ between electrodes, by the electrode", "Interstitials at interface 2, in a stack of monoclinic ZrO₂(010) between TiN(001) electrodes, by the element"], "model": "The clean cell has 288 atoms and an area of 108 Å², with sides of 10.7 and 10.8 Å. It repeats the electrode and the oxide with no vacuum, so it's a shorted capacitor with two interfaces, whose outer planes of metal are 21.6 Å apart. The electrode is 5 atomic planes of rock-salt TiN(001). It's strained by +3.3% and −2.3% in the plane, to fit the oxide, which has r²SCAN's lattice. The oxide has its exact formula, with no further oxygen for the electrode. From interface 1 to 2, its planes of 8 cations have 12, 12, 16, 16, 16, 16, 13 and 11 O atoms before, between and after them. The electrode has drawn O outwards, so that the oxide's outer layers are rebuilt and have O vacancies of their own. The learned potential PET-MAD annealed its faces from 2200 K, with springs that kept the electrode whole and the layers from mixing. r²SCAN took the lowest of 3 such stacks, tried 14 local disturbances on it (none of the last round lowered it by over 0.06 eV), and relaxed its atoms and period. It is one model, and a real interface has many structures. This stack's scavenging energies on an inner site of N are for the electrode's middle plane. ", "method": "Plane-wave PAW DFT, with waves that fade out about a cutoff of 510 eV and end at 561, a shifted 2×2×1 k-mesh and 0.2 eV of Gaussian smearing, extrapolated to none. The meta-GGA r²SCAN relaxed all the atoms. The screened hybrid HSE06, the meta-GGA LAK and the GGA PBEsol are single points on its structures. Each functional's last run had a search for lower electronic states, and a free spin unless a note says otherwise. A hybrid gives the oxide the widest gap of these, and is the least suited to the metal. The learned potential PET-MAD tried it in 14 voids of this region, and relaxed 27 more starts around the best. r²SCAN relaxed 5 of the resulting forms. Before r²SCAN's lowest form was chosen, another learned potential relaxed 64 distortions of the best so far, and r²SCAN relaxed 1 of the new forms that it gave. The lattice is the clean stack's. Every formation energy includes r²SCAN's step to a 4×4×1 mesh, which is +0.01 eV. The oxide's band edges are its bulk's in the same functional, lined up by the potential at its inner atoms. The cell is neutral, so any charge on the defect comes from the electrodes, whose Fermi level sets it. Every value is for this cell's 9.2 × 10¹³ defects per cm², with no correction to a lone defect. Inside the oxide that density favours smaller charges, lowers a positive defect's levels and raises a negative one's. No value has vibrations or temperature.", "known_errors": "Against 10 measured barriers for electrons, in stacks with stoichiometric interfaces, HSE06 was 1.34 eV off on average (42% of their size), mostly too low. That failed our check, as it did no better between like cases than predicting no change. Against 8 measured barriers for electrons, in stacks with oxidised interfaces, HSE06 was 0.80 eV off on average (25% of their size), mostly too low. That failed our check, as it did no better between like cases than predicting no change. A defect's shift of the barrier had the measured sign in 9 of 9 cases in HSE06, as a median over sites, though 7 of those medians were under 0.1 eV. No formation energy or size of a shift was checked. Where this model's barriers differ from a real gate's, a defect inside the oxide can take another charge there, and its energy differs by about its charge times that. In r²SCAN, doubling the cell's area (at one k-point) lowered the formation energies of charged defects inside the oxide by 0.07 to 0.21 eV in HfO₂ (four cases, averaging 3.5% of their mean size) and by 0.4 to 0.5 eV in SiO₂ (three, 23%). It moved two in amorphous Al₂O₃ by −0.1 and +0.7 eV, the second of which had rebuilt the small cell's glass, and two at an interface by up to 0.06 eV. A harder search, from other random starts, agreed within 0.02 eV in 22 of 23 sampled cases, and lowered one O vacancy in a glass by 1.4 eV (23%). Both used only PET-MAD. Further starts from another learned potential lowered 5 of 50 cases by over 0.1 eV, by a median of 0.4 eV (19%) and up to 4.8, and the method says whether this case had those. No search annealed, so a lower form can still be missed, above all in a glass.", "notes": ["In r²SCAN the bonding also changed over 5 Å from the defect (N4–Zr276), which is particular to this model, and the bands' shifts include that dipole.", "In PBEsol the oxide's inner atoms hold a little charge at the Fermi level, in the tails of the electrode's states or in states of their own."], "conventions": "A formation energy exchanges atoms with O₂ molecules. Edges and peaks count from the Fermi level, and the near atoms' places from the defect, with z rising through the oxide from interface 1 to 2. The barrier runs from the Fermi level to the oxide's conduction edge. The bands' shift fades towards a far electrode because the two are shorted. The barrier's shift follows that of the bands back to the nearer interface, and a positive one raises the electrode's effective work function. A peak is one in the density of Kohn–Sham states on the oxide's atoms near the defect, between −5 and +2.8 eV, and isn't a charge transition level. An orbital of both spins that lay wholly on those atoms would count as two states.", "formation_energy_eV": {"HSE06": -5.32, "LAK": -5.76, "r²SCAN": -5.63, "PBEsol": -5.23}, "shift_of_that_barrier_eV": {"HSE06": 0.15, "LAK": 0.13, "r²SCAN": 0.13, "PBEsol": 0.11}, "agreement_of_the_functionals": {"formation_energy": "the same sign in all, with a spread of 0.53 eV, or 10% of its mean size", "shift_of_the_barrier": "the same sign in all, with a spread of 0.04 eV, or 31% of its mean size"}, "relaxed_structure": {"r²SCAN": {"bonds_angstrom": {"O289": {"Ti23": 2.14, "Zr278": 2.15, "Zr275": 2.18, "Zr273": 2.29}}, "new_bonds_between_host_atoms_angstrom": {"N4–Zr276": 2.75, "Ti16–O281": 2.04, "O257–Zr278": 2.67, "O262–Zr278": 2.48, "Zr276–O281": 2.41, "Zr276–O285": 2.48}, "broken_bonds_angstrom": {"Ti23–O281": 3.8, "Zr250–O262": 2.88, "Zr275–O281": 5.06, "Zr278–O281": 4.98}, "largest_move_of_a_host_atom_angstrom": {"within 5 Å": 3.36, "beyond": 0.62}, "near_atoms_angstrom": {"O289": [0.0, 0.0, 0.0], "Ti23": [-0.16, 0.12, 2.13], "Zr278": [2.03, -0.34, -0.62], "Zr275": [-0.64, -2.08, -0.1], "Zr273": [0.08, 2.25, -0.4], "O257": [0.46, 1.08, -2.26], "O270": [2.21, 1.72, 0.01], "O288": [1.5, -2.39, 0.01], "N20": [1.94, -0.33, 2.03], "N21": [-0.48, -2.04, 2.04], "O261": [-2.56, -1.48, 0.13], "N11": [0.17, 2.22, 1.95], "N12": [-2.21, 0.55, 2.15], "O266": [1.72, -1.22, -2.41], "O281": [-1.74, 2.86, 0.01], "Ti22": [2.26, 1.85, 2.1], "Ti19": [1.68, -2.48, 2.1]}}}, "other_minima_without_the_electronic_search": {"r²SCAN": [{"bonded_to": "three Zr and one Ti", "spin_in_the_oxide_muB": 0.8}]}, "electrons": {"HSE06": {"oxide_edges_nearest_the_defect_in_the_clean_stack_eV": {"valence": -4.67}, "those_edges_as_the_layer_of_defects_shifts_them_eV": {"valence": -4.58, "conduction": 0.63}, "peaks_that_it_adds_in_that_gap": [{"eV": -4.36, "state": "filled", "states_on_the_near_atoms": 0.7, "mostly_on": ["O281", "O289", "O270", "O288"]}], "bader_electrons_gained_by_the_electrode": -0.63, "bader_charges": {"O289": -1.4, "Ti23": 1.92, "Zr278": 2.66, "Zr275": 2.55, "Zr273": 2.65}, "their_changes_from_the_clean_stack": {"Ti23": 0.01, "Zr278": 0.05, "Zr275": -0.01, "Zr273": 0.4}, "spin_on_the_near_atoms_muB": 0.0, "shift_of_the_oxide's_bands_eV_by_distance_from_that_interface": {"5 Å": 0.09, "8 Å": 0.1, "11 Å": 0.08, "14 Å": 0.06, "17 Å": 0.03}}, "LAK": {"oxide_edges_nearest_the_defect_in_the_clean_stack_eV": {"valence": -3.91}, "those_edges_as_the_layer_of_defects_shifts_them_eV": {"valence": -3.83, "conduction": 0.45}, "peaks_that_it_adds_in_that_gap": "none found", "bader_electrons_gained_by_the_electrode": -0.61, "bader_charges": {"O289": -1.39, "Ti23": 1.94, "Zr278": 2.65, "Zr275": 2.54, "Zr273": 2.63}, "their_changes_from_the_clean_stack": {"Ti23": 0.01, "Zr278": 0.05, "Zr275": -0.01, "Zr273": 0.4}, "spin_on_the_near_atoms_muB": 0.0, "shift_of_the_oxide's_bands_eV_by_distance_from_that_interface": {"5 Å": 0.08, "8 Å": 0.08, "11 Å": 0.07, "14 Å": 0.05, "17 Å": 0.02}}, "r²SCAN": {"oxide_edges_nearest_the_defect_in_the_clean_stack_eV": {"valence": -3.8}, "those_edges_as_the_layer_of_defects_shifts_them_eV": {"valence": -3.72, "conduction": 0.43}, "peaks_that_it_adds_in_that_gap": "none found", "bader_electrons_gained_by_the_electrode": -0.62, "bader_charges": {"O289": -1.37, "Ti23": 1.88, "Zr278": 2.61, "Zr275": 2.51, "Zr273": 2.6}, "their_changes_from_the_clean_stack": {"Ti23": 0.01, "Zr278": 0.05, "Zr275": -0.01, "Zr273": 0.37}, "spin_on_the_near_atoms_muB": 0.0, "shift_of_the_oxide's_bands_eV_by_distance_from_that_interface": {"5 Å": 0.09, "8 Å": 0.09, "11 Å": 0.07, "14 Å": 0.05, "17 Å": 0.02}}, "PBEsol": {"oxide_edges_nearest_the_defect_in_the_clean_stack_eV": {"valence": -3.31}, "those_edges_as_the_layer_of_defects_shifts_them_eV": {"valence": -3.25, "conduction": 0.34}, "peaks_that_it_adds_in_that_gap": "none found", "bader_electrons_gained_by_the_electrode": -0.61, "bader_charges": {"O289": -1.31, "Ti23": 1.78, "Zr278": 2.5, "Zr275": 2.39, "Zr273": 2.48}, "their_changes_from_the_clean_stack": {"Ti23": 0.01, "Zr278": 0.05, "Zr275": -0.01, "Zr273": 0.3}, "spin_on_the_near_atoms_muB": 0.0, "shift_of_the_oxide's_bands_eV_by_distance_from_that_interface": {"5 Å": 0.07, "8 Å": 0.07, "11 Å": 0.06, "14 Å": 0.04, "17 Å": 0.02}}}, "run_times": ["survey of an interstitial's places with the learned potential PET-MAD (289 atoms): 163 s on 16 vCPUs (Intel Xeon).", "search of the defect's forms with the learned potential PET-MAD (289 atoms): 435 s on 16 vCPUs (AMD EPYC).", "relaxation with r²SCAN (288 atoms): 156 s on 16 vCPUs (AMD EPYC).", "single point with r²SCAN, 5 runs (288 to 289 atoms): 302 to 1,038 s each on 32 vCPUs (AMD EPYC, Intel Xeon).", "relaxation with r²SCAN, 8 runs (288 to 289 atoms): 339 to 906 s each on 32 vCPUs (AMD EPYC, Intel Xeon).", "relaxations with a learned potential, and not DFT (289 atoms): 14 s on one shared H100.", "single point with HSE06, 2 runs (288 to 289 atoms): 236 to 288 s each on one H200.", "single point with LAK, 2 runs (288 to 289 atoms): 827 to 966 s each on 32 vCPUs (AMD EPYC, Intel Xeon).", "single point with PBEsol, 2 runs (288 to 289 atoms): 513 to 840 s each on 32 vCPUs (AMD EPYC, Intel Xeon)."]}